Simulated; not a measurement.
{"fragment": "SiH3SiH2SiH2", "formula": "Si3H7", "face": "tetragonal MoSi₂(112)", "about": "Part of a network of reactions for the thermal atomic layer deposition of MoSi2 on itself. The slab was cut from the crystal at rev-vdW-DF2's lattice (a = 3.215, c = 7.867 Å), and is 8.3 Å thick, with its lowest 57% of atoms held and Si outermost. In rev-vdW-DF2 it had the lowest surface energy of 19 endings of 9 low-index faces that aren't polar, each in its smallest cell, at chemical potentials midway between those of the film's equilibria with its two neighbouring solids. In rev-vdW-DF2's tests of this slab with Cl, CO and an adatom, a finer k-mesh than the energies' moved an energy of adsorption by up to 0.02 eV (1.8%), a wider cell (where the site was the same) by 0.03 eV (2.3%), and more held layers by 0.09 eV (7.4%), where the percentages are of those energies' mean size. Its outer atoms shift off their symmetric places, in patterns that lie within 0.02 eV a cell of one another. The film is taken to be this form of the crystal, though it may grow in another, or be amorphous.", "method": "Plane-wave PAW DFT. rev-vdW-DF2 made the structures and vibrations, from starts that learned potentials proposed, and r²SCAN+rVV10, optB88-vdW and RPBE are single points on those structures. optB88-vdW is close kin to rev-vdW-DF2, so their agreement shows little, and RPBE has no dispersion, so it binds large fragments too weakly. A star marks what is adsorbed. Each fragment is alone in its cell on a clean face, where a film that grows is crowded and rough. Energies are electronic, with no zero-point energy unless they say so. The slab is Mo24Si60, with its lowest 48 atoms held, in a cell of 1.24 nm² by 27.5 Å, with a dipole correction. Its k-mesh is 2×2 shifted for structures and 3×3 for energies, which are extrapolated from a Gaussian smearing of 0.2 eV. Each energy had a search for lower electronic states. rev-vdW-DF2's also tested for a magnet, and the other methods have spin only where it found one. Free molecules and solids were relaxed in rev-vdW-DF2 too, in cells and meshes of their own, and each method has one cutoff for them and the slab. Atoms count as bonded within 1.22 times the sum of their covalent radii plus 0.1 Å, and hollows of different stacking aren't told apart. Wavenumbers are with the slab held still, so by the reduced mass the stretch of a bond to one of its atoms is too low, by up to about half where that atom is much the lighter.", "search": "The learned potential PET-MAD relaxed 112 starts, which were made by docking it at random sites. It then tried 64 changes to the lowest. Another learned potential relaxed 144 more starts. DFT relaxed 5 of the proposed structures.", "known_errors": ["Against 9 binding energies of H, O and small molecules on Ru, Rh and Ir, derived from measurements, the mean absolute error was 0.33 eV (29% of the mean size) in rev-vdW-DF2, 0.49 (43%) in r²SCAN+rVV10, 0.33 (29%) in optB88-vdW and 0.29 (25%) in RPBE. In rev-vdW-DF2, all of them were too strong. RPBE's error is mostly that of NH₃ and two alkanes, which it binds too weakly or not at all. In rev-vdW-DF2, 7 differences between them of over 0.2 eV (0.61 on average) were 25% off, and 100% had the right sign. So rev-vdW-DF2 missed our pass mark (0.2 eV and 25%, with differences under 50% off and 85% right in sign). Trends between faces are barely tested. No measured case had a halogen, a precursor or a large ligand, or was on Mo or a compound.", "A random 75 early fragments were searched again, about three times as hard and from another seed. In rev-vdW-DF2 that found a state over 0.1 eV lower (3% of a mean formation energy) in 6 of them, by at most 0.8 eV. The larger ones among them had had about 50 to 65 starts on PET-MAD, where later ones have 112."], "first_starts_that_became_something_else_on_PET-MAD": {"SiH3SiH2SiH* + H*": 22, "SiH3SiH2* + SiH2*": 3}, "formation_energy_eV": {"reaction": "3 SiH4(g) → SiH3SiH2SiH2* + 2.5 H2(g)", "rev-vdW-DF2": -1.02, "r²SCAN+rVV10": -1.05, "optB88-vdW": -1.06, "RPBE": -0.19, "range": "0.87 eV, 105% of their mean size (0.04 eV without RPBE)", "signs": "agree"}, "in_rev-vdW-DF2": {"bonded": "Si to 1 Si", "bonds_to_the_slab_Å": {"Si1–Si(s)": [2.35]}, "own_bonds_Å": {"Si1–H2": 1.5, "Si1–H3": 1.5, "Si1–Si4": 2.35, "Si4–H5": 1.5, "Si4–H6": 1.5, "Si4–Si7": 2.35, "Si7–H8": 1.5, "Si7–H9": 1.5, "Si7–H10": 1.5}, "bader_charge_e": -0.0, "bader_charges_e": {"Si1": 1.31, "Si4": 1.28, "Si7": 1.92}, "work_function_eV": {"clean": 4.58, "with_it": 4.62}, "largest_move_of_a_slab_atom_Å": 0.14, "wavenumbers_cm-1": "34 46 53 71 95 125 156 268 359 369 385 440 476 485 586 618 648 701 844 878 895 899 911 2102 2108 2116 2118 2120 2127 2139", "poses_and_their_eV_above_it_on_the_structures_mesh": [["Si to 1 Si", 0.0], ["Si to 1 Si", 0.05]], "structure_Å": "Si1 0.00 0.00 2.49; H2 -0.62 1.27 2.99; H3 1.43 -0.03 2.95; Si4 -1.21 -1.85 3.27; H5 -0.87 -2.17 4.70; H6 -0.85 -3.05 2.44; Si7 -3.52 -1.39 3.13; H8 -3.99 -0.86 4.45; H9 -3.80 -0.35 2.09; H10 -4.31 -2.61 2.81; Si(s) -0.02 0.00 0.14"}, "run_times": ["a search for a fragment's poses with the learned potential PET-MAD (94 atoms): 526 s on 16 vCPUs (AMD EPYC).", "relaxations with a learned potential, and not DFT (94 atoms): 18 s on one shared H100.", "rev-vdW-DF2 relaxation of a slab, 6 runs (84 to 94 atoms): 23 to 175 s each on 16 vCPUs (AMD EPYC).", "rev-vdW-DF2 single point on a slab, with a search for lower electronic states, 3 runs (84 to 94 atoms): 18 to 232 s each on 16 vCPUs (AMD EPYC).", "r²SCAN+rVV10 single point on a slab, with a search for lower electronic states, 2 runs (84 to 94 atoms): 123 to 127 s each on 16 vCPUs (AMD EPYC).", "optB88-vdW single point on a slab, with a search for lower electronic states, 2 runs (84 to 94 atoms): 34 to 43 s each on 16 vCPUs (AMD EPYC).", "RPBE single point on a slab, with a search for lower electronic states, 2 runs (84 to 94 atoms): 23 to 43 s each on 16 vCPUs (AMD EPYC).", "rev-vdW-DF2 force constants of an adsorbate by finite differences in the DFT code, 2 runs (94 atoms): 342 to 368 s each on 16 vCPUs (AMD EPYC)."]}